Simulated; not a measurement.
{"material": "amorphous Hf₅₁Si₃₃Mg₁₆ oxide", "family": "amorphous high-κ oxides", "design": {"base": "Hf", "second": "Si", "second_percent": 33, "third": "Mg", "third_percent": 16, "fourth": null, "fourth_percent": 0, "nitrogen": 0}, "nominal_atomic_percent": {"Hf": 17.96, "Mg": 5.63, "O": 64.79, "Si": 11.62}, "method": "The learned potential PET-MAD-S 1.6 cooled 6 melts of about 100 atoms (starting temperature 4100 to 4500 K) at 90 to 99 K/ps, with its pressure corrected to DFT's, to 45% of their starting temperature, and then to 300 K in a few ps. r²SCAN+rVV10 then relaxed each glass's atoms and volume at 0 K. Springs kept the hot anions from pairing. So fast a quench leaves more disorder than a real glass has, and the composition may really crystallise or unmix. VASP then calculated the cells in r²SCAN+rVV10 at one k-point, without spin. A cell counts as relaxed if no force is over 0.15 eV/Å. A learned potential proposes how the ions follow a strain or a field, and directions in which it slides are pinned. That can leave one cell's modulus a fifth too high. The moduli are Voigt's averages, an upper bound. Neighbours are counted within 1.32 times the cation's usual distance to its three nearest anions, and their means are over the cations. The mean bond length averages each kind of bond's median. The formation energy is from the elements' crystals and molecules, whose runs had their own cutoff and k-meshes, with no correction. The electrons' responses are plain r²SCAN's. The spectrum is of independent electrons on a finer mesh, with the empty bands raised by HSE06's shift. Tauc's line is fitted where α is 30,000 to 200,000 per cm, and no gap is given where it ends well below the cells' lowest transitions. The index is at 633 nm, from ε∞ in a finite field, with that spectrum's dispersion.", "check_against_measurements": {"summary": "Against measurements on dense films and bulk glasses of oxides and oxynitrides, this method's mean error, and its root-mean-square error in a change, were: density 1% low and 5% (45 cases); Young's modulus 18% low and 21% (29 cases); index 1% high and 3% (34 cases); dielectric constant κ 3% low and 37% (76 cases); Tauc gap 13% low and 23% (31 cases, and 1 with no value). Over amorphous materials of all sorts, they were 1% high and 2% for 50 bond lengths, and 1% high and 13% for 53 coordination numbers. No formation energy or thermal conductivity was compared.", "properties": {"density": {"bar": "met", "least_change_taken_as_resolved": "12%"}, "Young's modulus": {"bar": "missed, with an error in a change of 21% (23% among films), against a bar of 11% and 64% for predicting no change", "least_change_taken_as_resolved": "26%"}, "refractive index": {"bar": "missed, with an error in a change of 4.1% among films, against a bar of 3.5% and 19% for predicting no change", "least_change_taken_as_resolved": "7%"}, "dielectric constant κ": {"bar": "missed, with an error in a change of 37% (45% among films), against a bar of 15% and 90% for predicting no change", "least_change_taken_as_resolved": "57%"}, "Tauc gap": {"bar": "missed, with an error in a change of 23%, against a bar of 9% and 39% for predicting no change", "least_change_taken_as_resolved": "26%"}, "mean bond length": {"bar": "missed, with an error in a change of 2.7% among films, against a bar of 2% and 22% for predicting no change", "least_change_taken_as_resolved": "4%"}, "mean coordination number": {"bar": "missed, with an error in a change of 13% (15% among films), against a bar of 10% and 69% for predicting no change", "least_change_taken_as_resolved": "17%"}}}, "density_g_per_cm3": {"mean": 6.318, "standard_error": 0.076, "cells": 6}, "youngs_modulus_gpa": {"mean": 113.28, "standard_error": 4.589, "cells": 6}, "refractive_index": {"mean": 1.846, "standard_error": 0.012, "cells": 4}, "static_dielectric_constant": {"mean": 11.725, "standard_error": 0.803, "cells": 4}, "tauc_gap_ev": {"mean": 5.87, "standard_error": 0.11, "cells": 4}, "mean_coordination": {"mean": 5.288, "standard_error": 0.052, "cells": 6}, "mean_bond_length_angstrom": {"mean": 1.979, "standard_error": 0.006, "cells": 6}, "formation_energy_ev_per_atom": {"mean": -3.362, "standard_error": 0.007, "cells": 6}, "reuss_lower_bound_on_youngs_modulus_gpa": 101.334, "neighbours": {"Hf": {"O": {"number": 6.157, "median_distance_angstrom": 2.103}}, "Mg": {"O": {"number": 5.147, "median_distance_angstrom": 2.066}}, "O": {"Hf": {"number": 1.705, "median_distance_angstrom": 2.103}, "Mg": {"number": 0.449, "median_distance_angstrom": 2.066}, "Si": {"number": 0.721, "median_distance_angstrom": 1.63}}, "Si": {"O": {"number": 4.014, "median_distance_angstrom": 1.63}}}, "spectrum": {"note": "Near and below the gap it includes the defect states that so fast a quench leaves.", "photon_energy_ev": [4.9, 5.4, 5.9, 6.4, 6.9, 7.4, 7.9, 8.4, 8.9], "epsilon_2": [0.0, 0.002, 0.034, 0.285, 0.956, 1.926, 2.948, 3.438, 3.559]}, "notes_on_the_results": {"remarks": ["HSE06's highest filled and lowest empty levels at Γ, which may be a defect's, lie 5.81, 5.93, 5.47, 5.68 eV apart in the cells. It puts the six levels on each side of the gap 1.14 eV further apart, on average, than r²SCAN does.", "Tauc's line is fitted to the cells' mean r²SCAN spectrum of independent electrons, raised by that much, where α is 30,000 to 200,000 cm⁻¹. α first reaches 10,000 cm⁻¹ at 6.05 eV and 100,000 cm⁻¹ at 6.75 eV.", "The cells' own indices are 1.815, 1.848, 1.874, 1.847, and those cells' mean density is 6.283 g/cm³."]}, "run_times": ["melt and quench on the learned potential PET-MAD-S 1.6 (with VASP's single points, to correct its pressure), 6 runs (97 to 102 atoms): 8,172 to 12,163 s each on 4 vCPUs (AMD EPYC).", "r²SCAN+rVV10 relaxation in VASP, 6 runs (97 to 102 atoms): 235 to 542 s each on 16 vCPUs (AMD EPYC, Intel Xeon).", "r²SCAN response to a field in VASP, 4 runs (99 to 102 atoms): 866 to 2,011 s each on 16 vCPUs (AMD EPYC, Intel Xeon).", "r²SCAN+rVV10 force constants in VASP, 4 runs (99 to 102 atoms): 450 to 1,008 s each on 16 vCPUs (AMD EPYC, Intel Xeon).", "r²SCAN+rVV10 elastic constants in VASP, 6 runs (97 to 102 atoms): 640 to 1,887 s each on 16 vCPUs (AMD EPYC, Intel Xeon).", "HSE06 levels in VASP, 4 runs (99 to 102 atoms): 124 to 313 s each on 16 vCPUs (AMD EPYC, Intel Xeon).", "r²SCAN optical spectrum in VASP, 4 runs (99 to 102 atoms): 549 to 1,343 s each on 16 vCPUs (AMD EPYC, Intel Xeon)."]}